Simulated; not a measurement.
{"formula": "Ag3Zn13", "space_group": "Amm2", "property": "optical response and colour of a metal", "method": {"name": "r²SCAN", "program": "dft", "known_error": "In our tests on 21 metals, its reflectance near 633 nm missed the measured one by 4 percentage points in the median, but by 19 to 28 in copper, TiN and AuAl₂, and in an earlier test by 38 in VN."}, "notes": ["The spectrum is that of independent particles, without local fields or spin–orbit coupling. The free electrons' damping isn't calculated, but taken as 0.1 eV. The transitions between bands are smeared by 0.1 eV, and their lifetimes, which would smooth peaks and dips, are left out.", "A reflectance is a flat surface's at normal incidence, and the colour is that of its mirror reflection in daylight. They and ε are means over polarisations. The film is free-standing and has that mean ε, and the sunlight is AM1.5G. The sphere is far smaller than the wavelength, and a value for a range is a mean over photon energy.", "The lowest plasmon is taken as the first energy at which ε₁ rises through zero with an ε₂ under 2, or under 5 if that zero is sharp. The strongest peak of energy loss can lie far higher. Over 8 eV ε₁ often grazes zero, so the plasmon can be many eV wide, and another zero could have counted. Its energy hasn't been tested against measurement."], "values": {"unscreened_plasma_energy_of_free_electrons_eV": 7.91, "least_unscreened_plasma_energy_over_polarisations_eV": 7.68, "polarisation_of_plasmon_and_onset": "none, as they are those of the mean ε", "lowest_plasmon_eV": 11.16, "interband_onset_eV": null, "reflectance_percent": {"450 nm": 83, "550 nm": 87, "633 nm": 88, "650 nm": 88}, "permittivity_at_633_nm": {"ε1": -34, "ε2": 15}, "interband_ε2": {"0.5 eV": 177, "0.75 eV": 87, "1 eV": 51, "1.25 eV": 35, "1.5 eV": 27, "2 eV": 13, "3 eV": 6.3, "5 eV": 2.3}, "plasmonic_quality_−ε1/ε2_at_633_nm": 2.3, "colour_CIELAB": {"L*": 95, "a*": -1, "b*": 3, "C*": 3}, "sunlight_absorbed_by_an_opaque_piece_percent": 13, "daylight_through_a_10_nm_film_percent": 19, "width_of_hyperbolic_range_eV": 0.0, "absorption_of_a_small_sphere_in_water_um2_per_um3": {"400 to 700 nm": 7.9, "700 to 1350 nm": 1.2}, "mean_interband_ε2_from_800_to_2500_nm": 66}, "structure": {"cell": {"a": 7.656, "b": 7.848, "c": 7.852}, "sites": [["Ag", "2a", 0, 0, 0], ["Ag", "4c", 0.2566, 0, 0.2629], ["Zn", "2a", 0, 0, 0.5112], ["Zn", "2b", 0.5, 0, 0.5159], ["Zn", "2b", 0.5, 0, 1.0048], ["Zn", "4c", 0.2526, 0, 0.7564], ["Zn", "4d", 0, 0.2498, 0.2554], ["Zn", "4e", 0.5, 0.2446, 0.7607], ["Zn", "8f", 0.2535, 0.2497, 0.5101]], "relaxed_in": "r²SCAN", "starting_structure": "a calculated one from the Alexandria database"}, "ground_state": {"method": "r²SCAN", "program": "dft", "energy_above_hull_meV_per_atom": 48, "magnetic_order": "none"}, "notes_on_the_results": {"notes": ["The free electrons' plasma energy is 7.91 eV (8.2 along a, 7.7 along b and 7.8 along c). With the transitions between bands, the lowest plasmon lies at 11.16 eV, where the mean ε₁ rises through zero and ε₂, with the free electrons' part, is 1.1.", "The mean ε₂ of the transitions between bands is already over 1 at 0.3 eV, the lowest energy that is looked at, so no onset is given. A clear window, in which it stays under 1 just above the plasmon, is looked for only where the plasmon lies under 5 eV.", "The absorption of a small sphere of it in water has no strong, clear peak between 0.5 and 5 eV, but rises to 167 μm² per μm³ by 5 eV. The sphere's plasmon needs ε₁ near −3.5 and a small ε₂."]}, "run_times": {"this_property": ["r²SCAN single point with independent-particle optics (16 atoms, 256 k-points, 183 bands, k·p interpolation between the k-points): 4.1 min on 4 vCPUs (Intel Xeon)."]}}